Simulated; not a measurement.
{"formula": "VCr2C2", "space_group": "Cmcm", "property": "Bader charges", "method": {"name": "r²SCAN, with Bader's analysis of the density", "program": "our DFT code", "known_error": "In our tests on over 100 crystals, our DFT code's and VASP's mean charges of an element differed by 0.01 e in the median, and by about 0.3 e at most, in perchlorates, where our DFT code's match a calculation with all the electrons."}, "notes": ["A Bader charge is not an oxidation state: in a salt it's usually smaller, and in an alloy it also counts how the atoms share the space.", "Our own script averages the atoms' charges, and gives any maximum of the density on a bond between two like atoms of a non-metal or metalloid to those atoms.", "Electrons between the atoms, as in an electride, count as an atom's unless the density has a maximum there.", "The remaining notes are on the crystal's structure and ground state.", "r²SCAN puts the magnetic metals Cr, Fe and Co too low in energy beside many of their compounds, so one that has been made can seem unstable, most of all where that element is among its competing phases.", "r²SCAN can give a metal moments that are too large, or that the real one lacks, and can choose the wrong order."], "caution": "The crystal's structure or ground state is in some doubt; see the notes after the results.", "structure": {"cell": {"a": 2.877, "b": 9.451, "c": 7.074}, "sites": [["V", "4c", 0, 0.0918, 0.25], ["Cr", "8f", 0, 0.3573, 0.0797], ["C", "4a", 0, 0, 0], ["C", "4c", 0, 0.7375, 0.25]], "relaxed_in": "r²SCAN", "starting_structure": "a calculated one from the Alexandria database"}, "values": {"mean_charges_e": {"V": 1.4, "Cr": 0.98, "C": -1.68}, "mean_basin_volumes_Å3": {"V": 8.2, "Cr": 9.3, "C": 10.6}}, "ground_state": {"method": "r²SCAN", "program": "our DFT code", "energy_above_hull_meV_per_atom": 79, "magnetic_order": "antiferromagnetic"}, "notes_on_the_results": {"notes": ["The remaining notes are on the crystal's structure and ground state.", "In its magnetic order, a distortion shifts atoms by up to 0.02 Å, which is averaged out in the structure that is given."]}, "run_times": {"this_property": ["Our DFT code, r²SCAN single point with Bader charges (20 atoms, 480 k-points, spin-polarised): 1.7 min on 16 vCPUs (AMD EPYC)."]}}